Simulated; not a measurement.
{"pair": "Cr–I", "atomic_numbers": [24, 53], "series": ["Short-range repulsion between Cr and another atom", "Short-range repulsion between I and another atom"], "about": "The energy of two neutral atoms as they're pushed together, over that of the separate atoms in the same method. It sets how an ion scatters and slows in plasma etching, sputtering and implantation. Each value is that of the lowest electronic state found with the nuclei at rest. A real collision can be too fast to stay in that state, and can eject electrons, and in a solid the neighbours change the last few eV.", "method": "All-electron calculations in PySCF, spin-unrestricted, with scalar relativity (spin-free X2C), Gaussian nuclei, density fitting and no spin–orbit coupling. The basis is Dyall's uncontracted all-electron triple-zeta one, to which we added even-tempered diffuse functions, and d and f functions in its gaps. It has no counterpoise correction. Of the functionals, r²SCAN is the main one, and only ωB97M-V has a term for dispersion.", "search": "At each distance r²SCAN searched the spins and the numbers of filled σ, π, δ and φ orbitals, in the like double-zeta basis, with real orbitals and the symmetry C2v. It moved one electron at a time, tried the neighbouring distances' configurations and orbitals, and tried opposite spins on the two atoms. The other methods ranked up to twelve of its configurations within 2 eV of its lowest, in that basis. Its own lowest few and each of theirs were then run in the triple-zeta basis, where each method gives its lowest. They all start from r²SCAN's orbitals, so they can miss a state that it puts higher or lacks, as where Hartree–Fock would part the two spins further, or slide into another of the same symmetry. No solution's stability was tested, so one may be a saddle point, and too high. For each free atom, up to eight within 2 eV were run in every method. A d-block atom was also run from every high-spin filling of its s and d orbitals, and of their hybrids. Under about 100 eV, Hartree–Fock then made a like search of its own for the pair, and gives the lower of its two results. MP2 and CCSD(T) weren't run on that search's states.", "correlated_methods": "CCSD(T) is unrestricted MP2 in the triple-zeta basis, plus the difference between CCSD(T) and MP2 in the double-zeta one, without its highest empty orbitals. For the pair it's the lowest over the configurations that are lowest in r²SCAN, ωB97M-V or MP2. A run with an amplitude over 0.6 has broken down, and isn't counted, for the pair or for an atom. CCSD(T) also needs the same Hartree–Fock determinant in both bases. So under 100 eV it isn't given where a jump in the difference between their MP2 correlation energies suggests otherwise, as at about 0.2% of points. MP2 and CCSD(T) correlate the outer 31 of the 77 electrons, and are given only at distances where a gap still lies between those and the rest. In MP2 tests of four heavy pairs that freeze shallow shells, that raised the repulsion by up to 4% at 20 to 110 eV, and by up to 16% at a few eV.", "formulas": "ZBL, Kr–C and Molière aren't calculations of this pair. They're the general screened Coulomb formulas that simulators of sputtering and implantation use, with the last two on Firsov's screening length, as in SDTrimSP's manual (Mutzke et al., report IPP 2019-02).", "numerical_checks": "A sample of 89 pairs was searched again, about twice as widely. Atoms with open d shells are the hardest to search, and there is one such atom in 39 of those pairs, and two in 14. Of the sample's 1845 distances, the second search was over 0.05 eV lower at 5 (at worst by 0.08 eV, for Mg–La at 2.2 Å, or 4% of its energy of 2.11 eV), and the first at 4 (at worst by 0.12 eV, for Br–Zr at 2 Å, or 7.1% of its energy of -1.67 eV). At 24 test geometries of 12 pairs, a much finer grid, exact integrals on the same density, and dropping fewer nearly dependent functions each moved r²SCAN's repulsion by at most 0.004 eV, and at most 0.7%.", "lab_check": "This sort of pair hasn't been checked against measurements, which we have only for pairs of noble gases. Pairs of noble gases missed our check against 26 curves of 14 pairs, which were fitted to the scattering of fast beams between 1954 and 1974, and mostly come from one review (Leonas, Sov. Phys. Usp. 15, 266 (1973)). At the middles of those curves, from 0.4 to 78 eV, r²SCAN's closest approach is off by a mean 5.4% (the mark was 5%, the signed mean is +3.7% and the worst 13%), CCSD(T)'s by 5.4% and the ZBL formula's by 9.7%. In its changes between pairs, of a mean 0.61 Å, r²SCAN is off by 21% (the mark was a third), with the right sign in 219 of the 222 over 0.1 Å.", "doubts": ["Some of these results are doubtful; see the notes after them."], "free_atoms_in_r²SCAN": {"Cr": {"spin": 6, "highest_filled_level_eV": -3.82}, "I": {"spin": 1, "highest_filled_level_eV": -7.0}}, "energies_eV": [{"distance_Å": 0.3, "r²SCAN": 8062.3, "LDA": 8040.3, "PBE0": 8057.8, "ωB97M-V": 8062.0, "Hartree–Fock": 8075.1, "ZBL": 8193.8, "Kr–C": 7915.5, "Molière": 8304.4}, {"distance_Å": 0.35, "r²SCAN": 5451.1, "LDA": 5431.7, "PBE0": 5447.6, "ωB97M-V": 5451.2, "Hartree–Fock": 5462.8, "ZBL": 5517.4, "Kr–C": 5335.9, "Molière": 5842.6}, {"distance_Å": 0.4, "r²SCAN": 3835.8, "LDA": 3818.5, "PBE0": 3832.6, "ωB97M-V": 3836.2, "Hartree–Fock": 3847.5, "MP2": 3841.8, "CCSD(T)": 3842.4, "ZBL": 3843.5, "Kr–C": 3712.1, "Molière": 4241.7}, {"distance_Å": 0.45, "r²SCAN": 2778.4, "LDA": 2764.1, "PBE0": 2776.3, "ωB97M-V": 2779.3, "Hartree–Fock": 2790.5, "MP2": 2784.1, "CCSD(T)": 2785.1, "ZBL": 2751.4, "Kr–C": 2648.7, "Molière": 3149.3}, {"distance_Å": 0.5, "r²SCAN": 2027.3, "LDA": 2015.2, "PBE0": 2025.6, "ωB97M-V": 2028.3, "Hartree–Fock": 2038.1, "MP2": 2032.2, "CCSD(T)": 2033.0, "ZBL": 2013.9, "Kr–C": 1930.2, "Molière": 2377.4}, {"distance_Å": 0.6, "r²SCAN": 1098.2, "LDA": 1089.2, "PBE0": 1097.4, "ωB97M-V": 1099.5, "Hartree–Fock": 1108.1, "MP2": 1101.5, "CCSD(T)": 1102.6, "ZBL": 1136.6, "Kr–C": 1078.4, "Molière": 1402.9}, {"distance_Å": 0.7, "r²SCAN": 643.0, "LDA": 635.9, "PBE0": 642.8, "ωB97M-V": 644.5, "Hartree–Fock": 653.3, "MP2": 645.2, "CCSD(T)": 646.9, "ZBL": 676.0, "Kr–C": 634.9, "Molière": 854.9}, {"distance_Å": 0.8, "r²SCAN": 404.0, "LDA": 397.9, "PBE0": 404.1, "ωB97M-V": 405.3, "Hartree–Fock": 414.7, "MP2": 405.1, "CCSD(T)": 407.3, "ZBL": 418.0, "Kr–C": 388.6, "Molière": 532.5}, {"distance_Å": 0.9, "r²SCAN": 264.1, "LDA": 258.8, "PBE0": 264.2, "ωB97M-V": 265.1, "Hartree–Fock": 274.1, "MP2": 264.2, "CCSD(T)": 266.4, "ZBL": 266.4, "Kr–C": 244.9, "Molière": 337.2}, {"distance_Å": 1.0, "r²SCAN": 174.0, "LDA": 169.4, "PBE0": 174.1, "ωB97M-V": 174.8, "Hartree–Fock": 182.5, "MP2": 173.9, "CCSD(T)": 175.6, "ZBL": 174.0, "Kr–C": 157.8, "Molière": 216.2}, {"distance_Å": 1.1, "r²SCAN": 114.0, "LDA": 110.1, "PBE0": 114.3, "ωB97M-V": 114.6, "Hartree–Fock": 121.6, "MP2": 113.1, "CCSD(T)": 115.1, "ZBL": 116.2, "Kr–C": 103.3, "Molière": 140.0}, {"distance_Å": 1.2, "r²SCAN": 75.19, "LDA": 71.9, "PBE0": 75.53, "ωB97M-V": 75.71, "Hartree–Fock": 80.7, "MP2": 75.18, "CCSD(T)": 75.84, "ZBL": 79.05, "Kr–C": 68.54, "Molière": 91.46}, {"distance_Å": 1.3, "r²SCAN": 49.87, "LDA": 47.14, "PBE0": 49.95, "ωB97M-V": 50.14, "Hartree–Fock": 54.04, "MP2": 49.44, "CCSD(T)": 49.96, "ZBL": 54.72, "Kr–C": 45.92, "Molière": 60.15}, {"distance_Å": 1.4, "r²SCAN": 33.11, "LDA": 30.86, "PBE0": 33.18, "ωB97M-V": 33.31, "Hartree–Fock": 36.67, "MP2": 32.63, "CCSD(T)": 33.07, "ZBL": 38.47, "Kr–C": 31.02, "Molière": 39.8}, {"distance_Å": 1.5, "r²SCAN": 21.56, "LDA": 19.56, "PBE0": 21.67, "ωB97M-V": 21.83, "Hartree–Fock": 24.9, "MP2": 21.2, "CCSD(T)": 21.56, "ZBL": 27.45, "Kr–C": 21.09, "Molière": 26.46}, {"distance_Å": 1.6, "r²SCAN": 13.56, "LDA": 11.78, "PBE0": 13.69, "ωB97M-V": 13.85, "Hartree–Fock": 16.67, "MP2": 13.25, "CCSD(T)": 13.58, "ZBL": 19.84, "Kr–C": 14.41, "Molière": 17.68}, {"distance_Å": 1.8, "r²SCAN": 4.207, "LDA": 2.838, "PBE0": 4.316, "ωB97M-V": 4.405, "Hartree–Fock": 6.723, "MP2": 3.915, "CCSD(T)": 4.207, "ZBL": 10.74, "Kr–C": 6.821, "Molière": 7.977}, {"distance_Å": 2.0, "r²SCAN": -0.186, "LDA": -1.22, "PBE0": -0.104, "ωB97M-V": -0.089, "Hartree–Fock": 1.78, "MP2": -0.446, "CCSD(T)": -0.212, "ZBL": 6.045, "Kr–C": 3.272, "Molière": 3.645}, {"distance_Å": 2.2, "r²SCAN": -2.108, "LDA": -2.891, "PBE0": -2.047, "ωB97M-V": -2.083, "Hartree–Fock": -0.563, "MP2": -2.326, "CCSD(T)": -2.149, "ZBL": 3.511, "Kr–C": 1.587, "Molière": 1.682}], "closest_approach": {"about": "The turning point of a head-on collision with that energy in the centre-of-mass frame, by interpolating each method's energies.", "values": [{"energy_eV": 1, "distance_Å": {"r²SCAN": 1.928, "LDA": 1.871, "PBE0": 1.933, "ωB97M-V": 1.935, "Hartree–Fock": 2.047, "MP2": 1.914, "CCSD(T)": 1.927, "ZBL": 2.697, "Kr–C": 2.329, "Molière": 2.336}, "formulas'_errors_in_%_of_r²SCAN's_distance": {"ZBL": 39.9, "Kr–C": 20.8, "Molière": 21.2}, "of_the_methods_but_Hartree–Fock": {"spread_in_%_of_r²SCAN's_distance": 3.3, "against_ZBL": "all stop the atoms closer together"}}, {"energy_eV": 3, "distance_Å": {"r²SCAN": 1.841, "LDA": 1.794, "PBE0": 1.845, "ωB97M-V": 1.848, "Hartree–Fock": 1.938, "MP2": 1.831, "CCSD(T)": 1.841, "ZBL": 2.26, "Kr–C": 2.024, "Molière": 2.05}, "formulas'_errors_in_%_of_r²SCAN's_distance": {"ZBL": 22.7, "Kr–C": 9.9, "Molière": 11.3}, "of_the_methods_but_Hartree–Fock": {"spread_in_%_of_r²SCAN's_distance": 2.9, "against_ZBL": "all stop the atoms closer together"}}, {"energy_eV": 10, "distance_Å": {"r²SCAN": 1.66, "LDA": 1.629, "PBE0": 1.662, "ωB97M-V": 1.665, "Hartree–Fock": 1.718, "MP2": 1.654, "CCSD(T)": 1.66, "ZBL": 1.824, "Kr–C": 1.697, "Molière": 1.743}, "formulas'_errors_in_%_of_r²SCAN's_distance": {"ZBL": 9.9, "Kr–C": 2.3, "Molière": 5.0}, "of_the_methods_but_Hartree–Fock": {"spread_in_%_of_r²SCAN's_distance": 2.1, "against_ZBL": "all stop the atoms closer together"}}, {"energy_eV": 30, "distance_Å": {"r²SCAN": 1.424, "LDA": 1.406, "PBE0": 1.424, "ωB97M-V": 1.425, "Hartree–Fock": 1.452, "MP2": 1.42, "CCSD(T)": 1.423, "ZBL": 1.473, "Kr–C": 1.409, "Molière": 1.469}, "formulas'_errors_in_%_of_r²SCAN's_distance": {"ZBL": 3.5, "Kr–C": -1.1, "Molière": 3.2}, "of_the_methods_but_Hartree–Fock": {"spread_in_%_of_r²SCAN's_distance": 1.3, "against_ZBL": "all stop the atoms closer together"}}, {"energy_eV": 100, "distance_Å": {"r²SCAN": 1.131, "LDA": 1.122, "PBE0": 1.132, "ωB97M-V": 1.133, "Hartree–Fock": 1.148, "MP2": 1.13, "CCSD(T)": 1.134, "ZBL": 1.138, "Kr–C": 1.108, "Molière": 1.179}, "formulas'_errors_in_%_of_r²SCAN's_distance": {"ZBL": 0.6, "Kr–C": -2.1, "Molière": 4.2}, "of_the_methods_but_Hartree–Fock": {"spread_in_%_of_r²SCAN's_distance": 1.0, "against_ZBL": "all stop the atoms closer together"}}, {"energy_eV": 300, "distance_Å": {"r²SCAN": 0.87, "LDA": 0.865, "PBE0": 0.87, "ωB97M-V": 0.87, "Hartree–Fock": 0.878, "MP2": 0.87, "CCSD(T)": 0.872, "ZBL": 0.873, "Kr–C": 0.855, "Molière": 0.926}, "formulas'_errors_in_%_of_r²SCAN's_distance": {"ZBL": 0.4, "Kr–C": -1.6, "Molière": 6.5}, "of_the_methods_but_Hartree–Fock": {"spread_in_%_of_r²SCAN's_distance": 0.7, "against_ZBL": "all stop the atoms closer together"}}, {"energy_eV": 1000, "distance_Å": {"r²SCAN": 0.617, "LDA": 0.615, "PBE0": 0.616, "ωB97M-V": 0.617, "Hartree–Fock": 0.618, "MP2": 0.617, "CCSD(T)": 0.617, "ZBL": 0.624, "Kr–C": 0.614, "Molière": 0.668}, "formulas'_errors_in_%_of_r²SCAN's_distance": {"ZBL": 1.2, "Kr–C": -0.5, "Molière": 8.3}, "of_the_methods_but_Hartree–Fock": {"spread_in_%_of_r²SCAN's_distance": 0.4, "against_ZBL": "all stop the atoms closer together"}}, {"energy_eV": 3000, "distance_Å": {"r²SCAN": 0.4379, "LDA": 0.4371, "PBE0": 0.4378, "ωB97M-V": 0.438, "Hartree–Fock": 0.4386, "MP2": 0.4383, "CCSD(T)": 0.4383, "ZBL": 0.4367, "Kr–C": 0.4312, "Molière": 0.4585}, "formulas'_errors_in_%_of_r²SCAN's_distance": {"ZBL": -0.3, "Kr–C": -1.5, "Molière": 4.7}, "of_the_methods_but_Hartree–Fock": {"spread_in_%_of_r²SCAN's_distance": 0.3, "against_ZBL": "all stop the atoms farther apart"}}]}, "momentum_transfer_cross_section": {"about": "The classical scattering integral of 1 − cos θ over the impact area, at that energy in the centre-of-mass frame, by our own quadrature. A calculated curve counts only where it's positive, so the pair's attraction is left out. The nuclear stopping is the energy that the moving atom loses to one at rest, integrated over the impact area, and so is that area times half its loss in a head-on collision. It's for the elements' mean masses, and leaves out electronic stopping.", "values": [{"energy_eV": 100, "area_Å²": {"r²SCAN": 4.7, "LDA": 4.61, "PBE0": 4.7, "ωB97M-V": 4.71, "Hartree–Fock": 4.83, "MP2": 4.69, "CCSD(T)": 4.71, "ZBL": 4.76, "Kr–C": 4.47, "Molière": 4.99}, "formulas'_errors_in_%_of_r²SCAN's_area": {"ZBL": 1.3, "Kr–C": -4.7, "Molière": 6.3}, "nuclear_stopping": {"Cr on I": {"energy_in_the_laboratory_eV": 141, "eV_Å²": {"r²SCAN": 273.0, "ZBL": 276.0}}, "I on Cr": {"energy_in_the_laboratory_eV": 344, "eV_Å²": {"r²SCAN": 666.0, "ZBL": 675.0}}}}, {"energy_eV": 300, "area_Å²": {"r²SCAN": 2.89, "LDA": 2.86, "PBE0": 2.89, "ωB97M-V": 2.89, "Hartree–Fock": 2.95, "MP2": 2.89, "CCSD(T)": 2.9, "ZBL": 2.87, "Kr–C": 2.75, "Molière": 3.18}, "formulas'_errors_in_%_of_r²SCAN's_area": {"ZBL": -0.6, "Kr–C": -4.7, "Molière": 10.3}, "nuclear_stopping": {"Cr on I": {"energy_in_the_laboratory_eV": 423, "eV_Å²": {"r²SCAN": 504.0, "ZBL": 500.0}}, "I on Cr": {"energy_in_the_laboratory_eV": 1032, "eV_Å²": {"r²SCAN": 1230.0, "ZBL": 1220.0}}}}, {"energy_eV": 1000, "area_Å²": {"r²SCAN": 1.49, "LDA": 1.49, "PBE0": 1.49, "ωB97M-V": 1.5, "Hartree–Fock": 1.51, "MP2": 1.5, "CCSD(T)": 1.5, "ZBL": 1.52, "Kr–C": 1.47, "Molière": 1.75}, "formulas'_errors_in_%_of_r²SCAN's_area": {"ZBL": 1.9, "Kr–C": -1.5, "Molière": 16.9}, "nuclear_stopping": {"Cr on I": {"energy_in_the_laboratory_eV": 1410, "eV_Å²": {"r²SCAN": 869.0, "ZBL": 886.0}}, "I on Cr": {"energy_in_the_laboratory_eV": 3441, "eV_Å²": {"r²SCAN": 2120.0, "ZBL": 2160.0}}}}, {"energy_eV": 3000, "area_Å²": {"r²SCAN": 0.778, "LDA": 0.775, "PBE0": 0.778, "ωB97M-V": 0.778, "Hartree–Fock": 0.781, "MP2": 0.78, "CCSD(T)": 0.78, "ZBL": 0.78, "Kr–C": 0.759, "Molière": 0.883}, "formulas'_errors_in_%_of_r²SCAN's_area": {"ZBL": 0.3, "Kr–C": -2.5, "Molière": 13.5}, "nuclear_stopping": {"Cr on I": {"energy_in_the_laboratory_eV": 4229, "eV_Å²": {"r²SCAN": 1360.0, "ZBL": 1360.0}}, "I on Cr": {"energy_in_the_laboratory_eV": 10322, "eV_Å²": {"r²SCAN": 3310.0, "ZBL": 3320.0}}}}]}, "electronic_states": {"about": "In r²SCAN. The screening is the energy as a share of the bare nuclei's repulsion. The spin is the excess of electrons with one spin over those with the other, or 2S. Where S² is well over S(S + 1), the determinant mixes several spin states, and its spin needn't be the true ground state's. Other methods' spins are given where their lowest configuration's differs. A dipole is positive if the second atom's end is. The next configuration's energy is over the lowest's, and is given only where one that was run lies within 1 eV. It has to differ in its numbers of σ, π, δ or φ electrons, or of doubly filled orbitals.", "values": [{"distance_Å": 0.3, "screening": 0.132, "electrons": "30 σ, 32 π, 12 δ, 3 φ", "spin": 1, "S²": 0.75, "highest_filled_level_eV": -6.33, "dipole_D": 2.03, "starts_tried": 11}, {"distance_Å": 0.35, "screening": 0.104, "electrons": "31 σ, 32 π, 12 δ, 2 φ", "spin": 1, "S²": 1.76, "highest_filled_level_eV": -4.54, "dipole_D": 0.64, "spin_in_other_methods": {"Hartree–Fock": 3}, "next_configuration_eV": 0.05, "starts_tried": 17}, {"distance_Å": 0.4, "screening": 0.0838, "electrons": "30 σ, 34 π, 12 δ, 1 φ", "spin": 3, "S²": 4.54, "highest_filled_level_eV": -3.05, "dipole_D": -0.29, "next_configuration_eV": 0.01, "starts_tried": 23}, {"distance_Å": 0.45, "screening": 0.0683, "electrons": "31 σ, 34 π, 12 δ", "spin": 3, "S²": 3.76, "highest_filled_level_eV": -6.38, "dipole_D": -2.15, "starts_tried": 14}, {"distance_Å": 0.5, "screening": 0.0553, "electrons": "31 σ, 34 π, 12 δ", "spin": 3, "S²": 3.76, "highest_filled_level_eV": -5.55, "dipole_D": -1.54, "starts_tried": 12}, {"distance_Å": 0.6, "screening": 0.036, "electrons": "31 σ, 34 π, 12 δ", "spin": 3, "S²": 3.76, "highest_filled_level_eV": -4.87, "dipole_D": -1.53, "starts_tried": 12}, {"distance_Å": 0.7, "screening": 0.0246, "electrons": "31 σ, 34 π, 12 δ", "spin": 3, "S²": 3.76, "highest_filled_level_eV": -4.48, "dipole_D": -0.39, "next_configuration_eV": 0.89, "starts_tried": 11}, {"distance_Å": 0.8, "screening": 0.0176, "electrons": "30 σ, 35 π, 12 δ", "spin": 1, "S²": 0.75, "highest_filled_level_eV": -4.12, "dipole_D": -2.86, "spin_in_other_methods": {"Hartree–Fock": 3}, "starts_tried": 10}, {"distance_Å": 0.9, "screening": 0.013, "electrons": "30 σ, 35 π, 12 δ", "spin": 1, "S²": 0.75, "highest_filled_level_eV": -4.79, "dipole_D": -1.71, "starts_tried": 13}, {"distance_Å": 1.0, "screening": 0.0095, "electrons": "31 σ, 34 π, 12 δ", "spin": 3, "S²": 3.76, "highest_filled_level_eV": -4.95, "dipole_D": -0.19, "spin_in_other_methods": {"MP2": 1}, "next_configuration_eV": 0.43, "starts_tried": 17}, {"distance_Å": 1.1, "screening": 0.00685, "electrons": "32 σ, 34 π, 11 δ", "spin": 3, "S²": 3.76, "highest_filled_level_eV": -4.55, "dipole_D": -0.17, "spin_in_other_methods": {"Hartree–Fock": 5, "MP2": 1}, "next_configuration_eV": 0.23, "starts_tried": 23}, {"distance_Å": 1.2, "screening": 0.00493, "electrons": "32 σ, 34 π, 11 δ", "spin": 3, "S²": 3.79, "highest_filled_level_eV": -4.4, "dipole_D": -0.13, "spin_in_other_methods": {"Hartree–Fock": 5}, "next_configuration_eV": 0.46, "starts_tried": 25}, {"distance_Å": 1.3, "screening": 0.00354, "electrons": "33 σ, 34 π, 10 δ", "spin": 5, "S²": 8.77, "highest_filled_level_eV": -4.92, "dipole_D": -0.53, "starts_tried": 18}, {"distance_Å": 1.4, "screening": 0.00253, "electrons": "33 σ, 34 π, 10 δ", "spin": 5, "S²": 8.79, "highest_filled_level_eV": -4.98, "dipole_D": -1.48, "next_configuration_eV": 0.86, "starts_tried": 17}, {"distance_Å": 1.5, "screening": 0.00177, "electrons": "33 σ, 34 π, 10 δ", "spin": 5, "S²": 8.8, "highest_filled_level_eV": -4.78, "dipole_D": -2.05, "next_configuration_eV": 0.7, "starts_tried": 16}, {"distance_Å": 1.6, "screening": 0.00118, "electrons": "33 σ, 34 π, 10 δ", "spin": 5, "S²": 8.79, "highest_filled_level_eV": -4.56, "dipole_D": -2.31, "next_configuration_eV": 0.82, "starts_tried": 17}, {"distance_Å": 1.8, "screening": 0.000413, "electrons": "33 σ, 34 π, 10 δ", "spin": 5, "S²": 8.79, "highest_filled_level_eV": -4.48, "dipole_D": -2.71, "starts_tried": 16}, {"distance_Å": 2.0, "screening": -2.03e-05, "electrons": "33 σ, 34 π, 10 δ", "spin": 5, "S²": 8.79, "highest_filled_level_eV": -4.61, "dipole_D": -3.14, "starts_tried": 15}, {"distance_Å": 2.2, "screening": -0.000253, "electrons": "33 σ, 34 π, 10 δ", "spin": 5, "S²": 8.79, "highest_filled_level_eV": -4.82, "dipole_D": -3.69, "starts_tried": 15}]}, "convergence_with_the_basis": [{"distance_Å": 0.45, "r²SCAN_eV": {"double_zeta": 2825.5, "triple_zeta": 2778.4, "quadruple_zeta": 2770.6}, "triple_over_quadruple_in_%": 0.3}, {"distance_Å": 0.9, "r²SCAN_eV": {"double_zeta": 269.6, "triple_zeta": 264.1, "quadruple_zeta": 263.3}, "triple_over_quadruple_in_%": 0.3}, {"distance_Å": 1.4, "r²SCAN_eV": {"double_zeta": 33.42, "triple_zeta": 33.11, "quadruple_zeta": 33.03}, "triple_over_quadruple_in_%": 0.3}, {"distance_Å": 1.8, "r²SCAN_eV": {"double_zeta": 4.15, "triple_zeta": 4.207, "quadruple_zeta": 4.176}, "triple_over_quadruple_in_%": 0.8}], "against_VASP": {"about": "How close VASP's PAW files can come. These are other runs than those above: r²SCAN without spin and with Fermi smearing of 0.3 eV, for the pair and its atoms, so that both codes treat spin and occupations alike. The values are free energies. VASP had its PBE-made files, a cubic box of 11 Å and the stated cutoff. Its error is against PySCF with all electrons, and includes those of its frozen cores, its overlapping spheres, its cutoff and its box, and that of PySCF's basis. The box's reached 3.5% in tests with Cs, at 3 eV. VASP's error is given as a percentage only where the all-electron repulsion is over 3 eV. A null is a run that didn't converge or finish, as VASP's may not where its spheres overlap far.", "values": [{"distance_Å": 1.0, "all_electrons_eV": 169.9, "VASP_eV": {"Cr and I at 400 eV": 42.07, "Cr_pv and I at 400 eV": 53.02, "Cr_sv_GW and I_sv_GW at 900 eV": 171.8}, "error_in_%": {"Cr and I at 400 eV": -75.2, "Cr_pv and I at 400 eV": -68.8, "Cr_sv_GW and I_sv_GW at 900 eV": 1.2}}, {"distance_Å": 1.1, "all_electrons_eV": 109.8, "VASP_eV": {"Cr and I at 400 eV": 34.4, "Cr_pv and I at 400 eV": 40.1, "Cr_sv_GW and I_sv_GW at 900 eV": 108.9}, "error_in_%": {"Cr and I at 400 eV": -68.7, "Cr_pv and I at 400 eV": -63.5, "Cr_sv_GW and I_sv_GW at 900 eV": -0.9}}, {"distance_Å": 1.2, "all_electrons_eV": 71.48, "VASP_eV": {"Cr and I at 400 eV": 29.76, "Cr_pv and I at 400 eV": 33.02, "Cr_sv_GW and I_sv_GW at 900 eV": 71.81}, "error_in_%": {"Cr and I at 400 eV": -58.4, "Cr_pv and I at 400 eV": -53.8, "Cr_sv_GW and I_sv_GW at 900 eV": 0.5}}, {"distance_Å": 1.3, "all_electrons_eV": 47.3, "VASP_eV": {"Cr and I at 400 eV": 25.58, "Cr_pv and I at 400 eV": 27.27, "Cr_sv_GW and I_sv_GW at 900 eV": 47.52}, "error_in_%": {"Cr and I at 400 eV": -45.9, "Cr_pv and I at 400 eV": -42.4, "Cr_sv_GW and I_sv_GW at 900 eV": 0.5}}, {"distance_Å": 1.4, "all_electrons_eV": 30.33, "VASP_eV": {"Cr and I at 400 eV": 20.1, "Cr_pv and I at 400 eV": 20.93, "Cr_sv_GW and I_sv_GW at 900 eV": 30.42}, "error_in_%": {"Cr and I at 400 eV": -33.7, "Cr_pv and I at 400 eV": -31.0, "Cr_sv_GW and I_sv_GW at 900 eV": 0.3}}, {"distance_Å": 1.5, "all_electrons_eV": 18.77, "VASP_eV": {"Cr and I at 400 eV": 14.34, "Cr_pv and I at 400 eV": 14.86, "Cr_sv_GW and I_sv_GW at 900 eV": 18.77}, "error_in_%": {"Cr and I at 400 eV": -23.6, "Cr_pv and I at 400 eV": -20.8, "Cr_sv_GW and I_sv_GW at 900 eV": 0.0}}, {"distance_Å": 1.6, "all_electrons_eV": 11.01, "VASP_eV": {"Cr and I at 400 eV": 9.24, "Cr_pv and I at 400 eV": 9.572, "Cr_sv_GW and I_sv_GW at 900 eV": 10.98}, "error_in_%": {"Cr and I at 400 eV": -16.1, "Cr_pv and I at 400 eV": -13.1, "Cr_sv_GW and I_sv_GW at 900 eV": -0.3}}, {"distance_Å": 1.8, "all_electrons_eV": 2.309, "VASP_eV": {"Cr and I at 400 eV": 2.077, "Cr_pv and I at 400 eV": 2.154, "Cr_sv_GW and I_sv_GW at 900 eV": 2.29}}, {"distance_Å": 2.0, "all_electrons_eV": -1.489, "VASP_eV": {"Cr and I at 400 eV": -1.541, "Cr_pv and I at 400 eV": -1.499, "Cr_sv_GW and I_sv_GW at 900 eV": -1.486}}, {"distance_Å": 2.2, "all_electrons_eV": -2.96, "VASP_eV": {"Cr and I at 400 eV": -2.99, "Cr_pv and I at 400 eV": -2.928, "Cr_sv_GW and I_sv_GW at 900 eV": -2.942}}]}, "notes_on_the_results": {"doubts": ["At 0.4 Å a coupled-cluster amplitude is over 0.25, so one determinant describes the pair poorly, and MP2 and CCSD(T) are less sure there."]}, "run_times": ["a free atom's levels in PySCF, in r²SCAN and then Hartree–Fock, to choose its frozen core, 2 runs (1 atoms): 7 to 10 s each on 16 vCPUs (AMD EPYC).", "all-electron runs of a free atom in PySCF: a search of its configurations in r²SCAN, and then LDA, PBE0, ωB97M-V, Hartree–Fock, MP2 and CCSD(T), 2 runs (1 atoms): 36 to 57 s each on 16 vCPUs (AMD EPYC).", "all-electron runs of the pair at each distance in PySCF: a search of its configurations in r²SCAN, and then LDA, PBE0, ωB97M-V, Hartree–Fock, MP2 and CCSD(T) (2 atoms): 4,470 s on 32 vCPUs (AMD EPYC).", "a search of the pair's configurations, in all-electron Hartree–Fock in PySCF (2 atoms): 1,419 s on 16 vCPUs (Intel Xeon).", "all-electron runs of a free atom in PySCF, from each high-spin filling of its s and d orbitals: r²SCAN, LDA, PBE0, ωB97M-V, Hartree–Fock, MP2 and CCSD(T) (1 atoms): 90 s on 16 vCPUs (AMD EPYC).", "all-electron r²SCAN single points without spin in PySCF, of the pair and its atoms (2 atoms): 206 s on 16 vCPUs (AMD EPYC)."]}